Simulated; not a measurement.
{"formula": "SrZnGa2Si", "space_group": "Imm2", "property": "plasma frequency and Fermi velocity", "method": {"name": "r²SCAN", "program": "The DFT code and BoltzTraP2 26.3.1", "known_error": "In our tests on 28 metals, its plasma frequencies missed the measured ones by 13% in the median and were mostly too high, most of all in the magnets Fe and FeSn, at 1.7 and 2.6 times the measured."}, "notes": ["BoltzTraP2 interpolated the bands from 6843 irreducible k-points. The sums over the Fermi surface are at 300 K, without spin–orbit coupling. The plasma frequency is Drude's, unscreened. All electrons are taken to have one mean free path λ, which isn't calculated. Correlations that make electrons heavier are left out."], "structure": {"cell": {"a": 4.35, "b": 4.433, "c": 10.374}, "sites": [["Sr", "2a", 0, 0, 0], ["Zn", "2b", 0, 0.5, 0.2496], ["Ga", "2a", 0, 0, 0.3808], ["Ga", "2b", 0, 0.5, 0.7476], ["Si", "2a", 0, 0, 0.6179]], "relaxed_in": "r²SCAN", "starting_structure": "a calculated one from the Alexandria database"}, "values": {"plasma_frequency_eV": 4.23, "rms_fermi_velocity_1e5_m_per_s": 8.01, "resistivity_times_mean_free_path_1e-16_ohm_m2": 23.5, "lowest_plasma_frequency_eV": 3.04, "highest_plasma_frequency_eV": 5.19, "resistivity_times_mean_free_path_along_best_axis_1e-16_ohm_m2": 16.1, "resistivity_times_mean_free_path_along_worst_axis_1e-16_ohm_m2": 39.7}, "ground_state": {"method": "r²SCAN", "program": "dft", "energy_above_hull_meV_per_atom": 29, "magnetic_order": "none"}, "notes_on_the_results": {"notes": ["The plasma frequency is 5.19 eV along b, 4.20 along a and 3.04 along c, with a root mean square of 4.23. On their own k-mesh, these sums have 0.21 states per eV and atom at the Fermi level.", "The resistivity times λ is 16.1 × 10⁻¹⁶ Ω m² along b, 24.9 along a and 39.7 along c, with a harmonic mean of 23.5."]}, "run_times": {"this_property": ["r²SCAN single point with band energies, 6 runs (5 atoms, 480 k-points): from 13 s (bands at 152 k-points) to 31 s (bands at 320 k-points) on 4 vCPUs (AMD EPYC), summing to 2.4 min.", "r²SCAN single point with band energies, 4 runs (5 atoms, 480 k-points): from 13 s (bands at 787 k-points) to 35 s (bands at 3,421 k-points) on 16 vCPUs (AMD EPYC), summing to 1.7 min.", "BoltzTraP2, band interpolation and Boltzmann transport, 4 runs (5 atoms, 4 bands): from 7 s (152 irreducible k-points) to 35 s (2,293 irreducible k-points) on 4 vCPUs (AMD EPYC), summing to 63 s.", "BoltzTraP2, band interpolation and Boltzmann transport (5 atoms, 4 bands, 6,843 irreducible k-points): 4.1 min on 32 vCPUs (AMD EPYC).", "Together these used 2.9 vCPU-hours."]}}